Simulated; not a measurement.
{"material": "amorphous Sc₀.₈Ti₀.₂O₁.₆ on InP", "family": "amorphous insulators on silicon, germanium and other cubic channels", "design": {"channel": "InP", "host": "Sc", "guest": "Ti", "share": 0.2, "nitrogen": 0}, "what": "one periodic stack of amorphous Sc₀.₈Ti₀.₂O₁.₆ and InP(001), with two interfaces", "formula": "In48Sc44Ti11O100P40", "method": "A stack is periodic, with two abrupt interfaces on InP(001), and has no native oxide, interlayer, hydrogen or fixed charge. Both of the channel's faces end in In. The insulator has just enough extra anions to take the electrons of the faces' cut bonds. The insulator was melted and quenched between the faces by the learned potential PET-MAD, with every mass set to 25 u, under restraints that keep the channel whole, its back bonds free of anions, the anions apart and the film unpolarised. Then r²SCAN relaxed it for up to about eight steps at one k-point, with the channel's inner planes held, and lined up the two sides by the potentials at their atoms. The insulator's edges are medians over 6 cells of the glass alone, which PET-MAD quenched and r²SCAN relaxed. They are from PBE0 with 1/ε∞ of exact exchange, in one snapshot of PET-MAD's zero-point and 300 K vibrations. The channel's edges are HSE06's at r²SCAN's lattice, with the valence edge raised as spin–orbit coupling raises r²SCAN's. The code is our DFT code, but for the channel's lattice and spin–orbit shift and the glass's ε∞, which are VASP's.", "check_against_measurements": {"summary": "This method failed its check, against internal photoemission from one group on 12 channels and photoemission from seven groups on silicon. Between channels, a change in the insulator's conduction edge over the channel's valence edge was 0.68 eV off (root mean square), where 0.5 was allowed and predicting no change gives 0.70. A change of insulator was 0.69 eV off for electrons, against 0.64, and 0.87 for holes, against 0.92. Without silica, both were about twice as far off as predicting no change. Against internal photoemission, the conduction edges of insulators other than silica lay 0.5 eV too low on silicon, on average, and 0.5 eV too high on germanium. Barriers for holes were 0.7 eV too high on average, and Al₂O₃'s and HfO₂'s on silicon 0.9 to 2.3 eV too high. Nine of the alloy channels weren't compared, SiGe among them. The channel's gap, which the barrier for electrons subtracts, is unchecked, as are the density, the permittivity and the bonds.", "properties": {}}, "caveats": ["The potential feels no long-range field, and it sets where the ions near the interface end up, and so the interface's dipole. Melting eight pairs again in r²SCAN moved their mean barriers by up to 0.7 eV, and the standard errors leave that out.", "A stack has a gap if r²SCAN gives it over 0.3 eV at its one k-point. The others are averaged in, and the mean is unsound if they are the majority.", "By our own rule, a cell is partly crystallised if its cations' strongest Bragg peak is over half a perfect crystal's. Glassy ones have 0.15 to 0.4 of it, and some lie between.", "The hybrid's gaps of these glasses can miss those of real films by about 2 eV either way. Silica's is 9.9 eV against a measured 8.9 (Afanas'ev and Stesmans, 2000)."], "this_stack": {"electron_barrier_ev": 2.249, "hole_barrier_ev": 1.955, "r2scan_gap_at_one_k_point_ev": 1.635}, "mean_of_all_stacks": {"electron_barrier_ev": 2.219, "hole_barrier_ev": 1.988, "percent_with_a_gap": 100.0}, "partly_crystallised": false, "strongest_bragg_peak_of_the_cations": 0.181, "mean_atom_of_the_channel_faces": {"bonds_to_insulator_anions": 2.312, "bonds_to_insulator_cations": 0.312, "bonds_along_the_face": 0.0, "share_with_under_four_bonds": 0.0}, "largest_force_left_ev_angstrom": 0.331, "quench_ps": 14.1, "structure_from_learned_potential": {"lattice_angstrom": [[11.81, 0.0, 0.0], [0.0, 11.81, 0.0], [0.0, 0.0, 31.574]], "sites_fractional": [["In", 0.9968, 0.9966, 0.4672], ["In", 0.2813, 0.2576, 0.4765], ["In", 0.0416, 0.5238, 0.4681], ["In", 0.2731, 0.7628, 0.4666], ["In", 0.5064, 0.9861, 0.469], ["In", 0.7158, 0.2269, 0.4844], ["In", 0.4928, 0.4963, 0.4642], ["In", 0.7895, 0.7657, 0.4758], ["P", 0.1368, 0.3645, 0.4244], ["P", 0.3836, 0.1226, 0.4244], ["P", 0.1317, 0.878, 0.4217], ["P", 0.3874, 0.6324, 0.4178], ["P", 0.6318, 0.3675, 0.4262], ["P", 0.8613, 0.1268, 0.4267], ["P", 0.6426, 0.8672, 0.4252], ["P", 0.8853, 0.6227, 0.4254], ["In", 0.9976, 0.2469, 0.378], ["In", 0.2541, 0.0055, 0.3748], ["In", 0.003, 0.7519, 0.3748], ["In", 0.2517, 0.4996, 0.3756], ["In", 0.503, 0.2517, 0.3756], ["In", 0.7515, 0.0022, 0.3755], ["In", 0.5127, 0.7569, 0.3737], ["In", 0.7523, 0.4981, 0.377], ["P", 0.125, 0.125, 0.3273], ["P", 0.375, 0.375, 0.3273], ["P", 0.125, 0.625, 0.3273], ["P", 0.375, 0.875, 0.3273], ["P", 0.625, 0.125, 0.3273], ["P", 0.875, 0.375, 0.3273], ["P", 0.625, 0.625, 0.3273], ["P", 0.875, 0.875, 0.3273], ["In", 0.0, 0.0, 0.2805], ["In", 0.25, 0.25, 0.2805], ["In", 0.0, 0.5, 0.2805], ["In", 0.25, 0.75, 0.2805], ["In", 0.5, 0.0, 0.2805], ["In", 0.75, 0.25, 0.2805], ["In", 0.5, 0.5, 0.2805], ["In", 0.75, 0.75, 0.2805], ["P", 0.125, 0.375, 0.2338], ["P", 0.375, 0.125, 0.2338], ["P", 0.125, 0.875, 0.2338], ["P", 0.375, 0.625, 0.2338], ["P", 0.625, 0.375, 0.2338], ["P", 0.875, 0.125, 0.2338], ["P", 0.625, 0.875, 0.2338], ["P", 0.875, 0.625, 0.2338], ["In", 0.0, 0.25, 0.187], ["In", 0.25, 0.0, 0.187], ["In", 0.0, 0.75, 0.187], ["In", 0.25, 0.5, 0.187], ["In", 0.5, 0.25, 0.187], ["In", 0.75, 0.0, 0.187], ["In", 0.5, 0.75, 0.187], ["In", 0.75, 0.5, 0.187], ["P", 0.125, 0.125, 0.1403], ["P", 0.375, 0.375, 0.1403], ["P", 0.125, 0.625, 0.1403], ["P", 0.375, 0.875, 0.1403], ["P", 0.625, 0.125, 0.1403], ["P", 0.875, 0.375, 0.1403], ["P", 0.625, 0.625, 0.1403], ["P", 0.875, 0.875, 0.1403], ["In", 0.0059, 0.9986, 0.0929], ["In", 0.2524, 0.2516, 0.091], ["In", 0.001, 0.5035, 0.0929], ["In", 0.2533, 0.748, 0.0909], ["In", 0.4982, 0.0006, 0.0927], ["In", 0.7538, 0.2458, 0.0958], ["In", 0.4939, 0.5032, 0.0915], ["In", 0.7458, 0.7519, 0.0955], ["P", 0.1355, 0.3902, 0.0438], ["P", 0.3814, 0.1293, 0.0417], ["P", 0.1299, 0.8773, 0.0437], ["P", 0.382, 0.6321, 0.0376], ["P", 0.6239, 0.3659, 0.0505], ["P", 0.8776, 0.1244, 0.0469], ["P", 0.6156, 0.8628, 0.0486], ["P", 0.871, 0.6331, 0.0482], ["In", 0.9794, 0.2809, 0.0081], ["In", 0.2702, 0.9872, 0.9966], ["In", 0.9829, 0.7663, 0.9996], ["In", 0.2313, 0.5388, 0.9903], ["In", 0.5505, 0.2168, 0.9995], ["In", 0.7535, 0.9802, 0.0072], ["In", 0.5039, 0.7609, 0.9851], ["In", 0.7468, 0.4987, 0.0088], ["Sc", 0.5031, 0.0524, 0.6622], ["O", 0.7554, 0.472, 0.8965], ["O", 0.2744, 0.7099, 0.8575], ["O", 0.2627, 0.1557, 0.5334], ["O", 0.6318, 0.29, 0.5424], ["O", 0.7572, 0.2395, 0.7294], ["Sc", 0.9878, 0.0766, 0.7044], ["O", 0.0518, 0.6975, 0.6999], ["O", 0.611, 0.453, 0.5991], ["Sc", 0.5257, 0.6767, 0.776], ["O", 0.225, 0.2858, 0.6041], ["O", 0.7759, 0.9849, 0.7983], ["O", 0.2477, 0.561, 0.7177], ["O", 0.8398, 0.2215, 0.9004], ["O", 0.563, 0.2169, 0.6796], ["O", 0.0737, 0.325, 0.7999], ["Sc", 0.0772, 0.4744, 0.8326], ["Sc", 0.2405, 0.0636, 0.7429], ["O", 0.2405, 0.1469, 0.8023], ["O", 0.2228, 0.017, 0.5997], ["Sc", 0.2314, 0.747, 0.7052], ["Sc", 0.8235, 0.8574, 0.9096], ["O", 0.0596, 0.0715, 0.7639], ["Ti", 0.8044, 0.1248, 0.8592], ["O", 0.8697, 0.8833, 0.973], ["O", 0.3805, 0.7371, 0.758], ["O", 0.5663, 0.3047, 0.9401], ["O", 0.9698, 0.4558, 0.7169], ["Ti", 0.0877, 0.1747, 0.8119], ["Sc", 0.9467, 0.9577, 0.8072], ["Sc", 0.8398, 0.3547, 0.6965], ["O", 0.9772, 0.7877, 0.5923], ["O", 0.1435, 0.3904, 0.6717], ["Sc", 0.9597, 0.5461, 0.5825], ["Sc", 0.48, 0.9428, 0.7468], ["O", 0.7096, 0.7238, 0.5308], ["Sc", 0.334, 0.8324, 0.9058], ["Sc", 0.6365, 0.9344, 0.8273], ["O", 0.1644, 0.8245, 0.9228], ["O", 0.335, 0.9582, 0.7852], ["O", 0.2088, 0.7393, 0.5508], ["O", 0.9367, 0.7164, 0.9128], ["O", 0.482, 0.8925, 0.6825], ["O", 0.4214, 0.4084, 0.6689], ["O", 0.168, 0.7447, 0.7708], ["O", 0.9465, 0.2233, 0.6787], ["Sc", 0.0001, 0.285, 0.5411], ["O", 0.2292, 0.9192, 0.7083], ["O", 0.46, 0.1155, 0.9027], ["O", 0.2022, 0.6015, 0.4802], ["Ti", 0.3599, 0.5778, 0.8779], ["O", 0.3913, 0.3817, 0.5004], ["O", 0.017, 0.6353, 0.5302], ["O", 0.0387, 0.1574, 0.585], ["Ti", 0.1697, 0.9622, 0.6546], ["Ti", 0.1312, 0.0782, 0.5482], ["O", 0.1232, 0.1516, 0.8731], ["O", 0.3636, 0.6666, 0.6626], ["Ti", 0.334, 0.1654, 0.596], ["O", 0.844, 0.2884, 0.5255], ["Sc", 0.7619, 0.8981, 0.7368], ["Ti", 0.6119, 0.447, 0.9204], ["O", 0.0837, 0.4281, 0.5259], ["O", 0.0951, 0.903, 0.8306], ["O", 0.631, 0.8277, 0.9431], ["Sc", 0.009, 0.6886, 0.766], ["Sc", 0.0697, 0.258, 0.6369], ["O", 0.8583, 0.3875, 0.9793], ["O", 0.8343, 0.0142, 0.7011], ["Sc", 0.8593, 0.6119, 0.8722], ["O", 0.5092, 0.2829, 0.7617], ["Sc", 0.2748, 0.6924, 0.608], ["Sc", 0.6389, 0.1727, 0.7693], ["O", 0.4353, 0.6904, 0.9229], ["O", 0.9987, 0.4903, 0.89], ["O", 0.3809, 0.8817, 0.4985], ["Ti", 0.0408, 0.7896, 0.5427], ["Sc", 0.5028, 0.7589, 0.6474], ["Sc", 0.3305, 0.9079, 0.5587], ["O", 0.1383, 0.5582, 0.6113], ["O", 0.4015, 0.0884, 0.7246], ["O", 0.9581, 0.3749, 0.5985], ["O", 0.2827, 0.9593, 0.8687], ["O", 0.4557, 0.2591, 0.5874], ["Sc", 0.2728, 0.4287, 0.6292], ["Sc", 0.4123, 0.2519, 0.707], ["Sc", 0.7288, 0.1352, 0.6763], ["Sc", 0.2758, 0.6034, 0.7817], ["O", 0.5577, 0.5455, 0.5245], ["O", 0.1907, 0.8034, 0.6434], ["Sc", 0.4877, 0.4062, 0.5556], ["Ti", 0.6642, 0.6099, 0.5625], ["O", 0.9156, 0.8303, 0.7657], ["Sc", 0.5768, 0.1328, 0.5678], ["Sc", 0.3926, 0.3626, 0.7937], ["O", 0.7981, 0.5263, 0.5636], ["Sc", 0.9459, 0.7826, 0.6574], ["O", 0.4349, 0.0394, 0.577], ["O", 0.7497, 0.2887, 0.638], ["O", 0.9309, 0.853, 0.5017], ["O", 0.4345, 0.5201, 0.7686], ["O", 0.9305, 0.9575, 0.8795], ["Sc", 0.1977, 0.5532, 0.5398], ["Ti", 0.1636, 0.2021, 0.9246], ["Sc", 0.4202, 0.5498, 0.7044], ["O", 0.7407, 0.743, 0.8684], ["Sc", 0.576, 0.7322, 0.8874], ["O", 0.5663, 0.6511, 0.7039], ["Sc", 0.1052, 0.9644, 0.8897], ["O", 0.0194, 0.9421, 0.6621], ["Ti", 0.435, 0.2665, 0.9008], ["O", 0.407, 0.7969, 0.5954], ["O", 0.4919, 0.6437, 0.8411], ["Sc", 0.602, 0.3704, 0.6543], ["O", 0.1686, 0.0647, 0.95], ["O", 0.0518, 0.1427, 0.503], ["O", 0.7089, 0.4672, 0.6885], ["O", 0.9559, 0.6085, 0.8214], ["O", 0.3005, 0.2778, 0.9292], ["O", 0.4052, 0.2591, 0.8452], ["O", 0.5064, 0.8807, 0.8731], ["O", 0.7074, 0.9996, 0.8857], ["O", 0.7969, 0.7725, 0.6899], ["Sc", 0.5667, 0.9871, 0.9235], ["Sc", 0.7219, 0.6285, 0.6704], ["Sc", 0.7631, 0.3595, 0.5784], ["O", 0.621, 0.5442, 0.9638], ["O", 0.0898, 0.6386, 0.9763], ["O", 0.1268, 0.9312, 0.5302], ["O", 0.7052, 0.1976, 0.8282], ["O", 0.2863, 0.323, 0.7463], ["O", 0.3987, 0.9036, 0.962], ["Sc", 0.1032, 0.6668, 0.9148], ["O", 0.6157, 0.0829, 0.507], ["O", 0.3617, 0.1484, 0.651], ["O", 0.0465, 0.2834, 0.9462], ["Sc", 0.0472, 0.544, 0.6709], ["O", 0.9064, 0.6046, 0.6418], ["O", 0.1499, 0.1127, 0.6813], ["Sc", 0.2435, 0.8452, 0.8145], ["O", 0.5312, 0.0466, 0.8034], ["O", 0.9401, 0.1308, 0.8265], ["Sc", 0.1365, 0.4025, 0.7377], ["O", 0.2783, 0.4909, 0.8362], ["O", 0.6391, 0.069, 0.6232], ["O", 0.6261, 0.0308, 0.7226], ["O", 0.3385, 0.5166, 0.5788], ["Sc", 0.3784, 0.0752, 0.8341], ["O", 0.1183, 0.5345, 0.7776], ["O", 0.4755, 0.4554, 0.8922], ["O", 0.6392, 0.6797, 0.617], ["O", 0.6293, 0.0749, 0.9755], ["O", 0.6075, 0.8298, 0.7752], ["Sc", 0.8974, 0.3681, 0.9177], ["O", 0.2511, 0.555, 0.9229]]}, "structure_after_r2scan": {"lattice_angstrom": [[11.81, 0.0, 0.0], [0.0, 11.81, 0.0], [0.0, 0.0, 31.574]], "sites_fractional": [["In", 0.9911, 0.9923, 0.4674], ["In", 0.251, 0.2783, 0.4812], ["In", 0.0408, 0.5197, 0.4648], ["In", 0.2669, 0.7598, 0.467], ["In", 0.4954, 0.9922, 0.4696], ["In", 0.7089, 0.2319, 0.484], ["In", 0.4851, 0.4958, 0.4635], ["In", 0.777, 0.7647, 0.4746], ["P", 0.1314, 0.3656, 0.4193], ["P", 0.3698, 0.1318, 0.4279], ["P", 0.1286, 0.8777, 0.4216], ["P", 0.3835, 0.6341, 0.4171], ["P", 0.6264, 0.3685, 0.4254], ["P", 0.8574, 0.1259, 0.4267], ["P", 0.6342, 0.8721, 0.4251], ["P", 0.8789, 0.6221, 0.4253], ["In", 0.9922, 0.2422, 0.3772], ["In", 0.2548, 0.0069, 0.3763], ["In", 0.0003, 0.7503, 0.3756], ["In", 0.2521, 0.5007, 0.3746], ["In", 0.4973, 0.2472, 0.3771], ["In", 0.7496, 0.0013, 0.3757], ["In", 0.5115, 0.7569, 0.3738], ["In", 0.75, 0.4968, 0.377], ["P", 0.125, 0.125, 0.3273], ["P", 0.375, 0.375, 0.3273], ["P", 0.125, 0.625, 0.3273], ["P", 0.375, 0.875, 0.3273], ["P", 0.625, 0.125, 0.3273], ["P", 0.875, 0.375, 0.3273], ["P", 0.625, 0.625, 0.3273], ["P", 0.875, 0.875, 0.3273], ["In", 0.0, 0.0, 0.2805], ["In", 0.25, 0.25, 0.2805], ["In", 0.0, 0.5, 0.2805], ["In", 0.25, 0.75, 0.2805], ["In", 0.5, 0.0, 0.2805], ["In", 0.75, 0.25, 0.2805], ["In", 0.5, 0.5, 0.2805], ["In", 0.75, 0.75, 0.2805], ["P", 0.125, 0.375, 0.2338], ["P", 0.375, 0.125, 0.2338], ["P", 0.125, 0.875, 0.2338], ["P", 0.375, 0.625, 0.2338], ["P", 0.625, 0.375, 0.2338], ["P", 0.875, 0.125, 0.2338], ["P", 0.625, 0.875, 0.2338], ["P", 0.875, 0.625, 0.2338], ["In", 0.0, 0.25, 0.187], ["In", 0.25, 0.0, 0.187], ["In", 0.0, 0.75, 0.187], ["In", 0.25, 0.5, 0.187], ["In", 0.5, 0.25, 0.187], ["In", 0.75, 0.0, 0.187], ["In", 0.5, 0.75, 0.187], ["In", 0.75, 0.5, 0.187], ["P", 0.125, 0.125, 0.1403], ["P", 0.375, 0.375, 0.1403], ["P", 0.125, 0.625, 0.1403], ["P", 0.375, 0.875, 0.1403], ["P", 0.625, 0.125, 0.1403], ["P", 0.875, 0.375, 0.1403], ["P", 0.625, 0.625, 0.1403], ["P", 0.875, 0.875, 0.1403], ["In", 0.003, 0.0015, 0.0925], ["In", 0.2501, 0.2538, 0.0906], ["In", 0.0005, 0.5036, 0.0928], ["In", 0.2516, 0.7494, 0.0905], ["In", 0.4968, 0.0013, 0.0923], ["In", 0.7538, 0.2455, 0.0953], ["In", 0.4907, 0.5052, 0.0912], ["In", 0.7446, 0.7534, 0.0955], ["P", 0.1311, 0.3914, 0.0417], ["P", 0.3791, 0.1307, 0.0411], ["P", 0.129, 0.8814, 0.043], ["P", 0.3744, 0.6321, 0.0366], ["P", 0.6222, 0.3671, 0.0508], ["P", 0.8748, 0.1246, 0.0444], ["P", 0.6131, 0.8627, 0.0478], ["P", 0.8729, 0.6371, 0.048], ["In", 0.9723, 0.286, 0.0055], ["In", 0.265, 0.9933, 0.9945], ["In", 0.985, 0.7704, 0.9988], ["In", 0.2198, 0.5425, 0.9877], ["In", 0.5497, 0.2171, 0.9999], ["In", 0.7509, 0.9772, 0.005], ["In", 0.4977, 0.7623, 0.9851], ["In", 0.7434, 0.5042, 0.0104], ["Sc", 0.4947, 0.0563, 0.6645], ["O", 0.7402, 0.4812, 0.8965], ["O", 0.2611, 0.7101, 0.8571], ["O", 0.24, 0.1623, 0.5338], ["O", 0.6232, 0.2958, 0.5414], ["O", 0.7487, 0.2431, 0.7288], ["Sc", 0.9734, 0.0782, 0.7038], ["O", 0.0378, 0.6994, 0.6997], ["O", 0.6002, 0.4593, 0.5986], ["Sc", 0.5123, 0.6818, 0.7783], ["O", 0.2188, 0.2887, 0.6053], ["O", 0.7643, 0.991, 0.7963], ["O", 0.2305, 0.564, 0.7228], ["O", 0.828, 0.2265, 0.9007], ["O", 0.5548, 0.2238, 0.679], ["O", 0.0536, 0.3152, 0.788], ["Sc", 0.9852, 0.4587, 0.8155], ["Sc", 0.2302, 0.0651, 0.7416], ["O", 0.2316, 0.1541, 0.7994], ["O", 0.2116, 0.0163, 0.5991], ["Sc", 0.2133, 0.7475, 0.7073], ["Sc", 0.821, 0.8608, 0.9068], ["O", 0.0487, 0.0696, 0.7629], ["Ti", 0.7961, 0.1285, 0.8594], ["O", 0.8673, 0.8798, 0.9697], ["O", 0.3629, 0.7443, 0.7642], ["O", 0.5585, 0.3049, 0.9408], ["O", 0.9617, 0.4637, 0.7206], ["Ti", 0.0783, 0.1754, 0.809], ["Sc", 0.9378, 0.9629, 0.8064], ["Sc", 0.8309, 0.3594, 0.6975], ["O", 0.9654, 0.7676, 0.5893], ["O", 0.1335, 0.3926, 0.6729], ["Sc", 0.939, 0.5684, 0.5834], ["Sc", 0.4708, 0.9475, 0.7474], ["O", 0.69, 0.7353, 0.5292], ["Sc", 0.3303, 0.8393, 0.9048], ["Sc", 0.6296, 0.9333, 0.8274], ["O", 0.1596, 0.8332, 0.9212], ["O", 0.3238, 0.9647, 0.7836], ["O", 0.1983, 0.7373, 0.5484], ["O", 0.9371, 0.7199, 0.9013], ["O", 0.4684, 0.8952, 0.6835], ["O", 0.4107, 0.4133, 0.669], ["O", 0.1485, 0.7453, 0.7717], ["O", 0.936, 0.227, 0.6774], ["Sc", 0.9913, 0.2917, 0.5427], ["O", 0.2162, 0.92, 0.7072], ["O", 0.4507, 0.1147, 0.9028], ["O", 0.1989, 0.5973, 0.479], ["Ti", 0.3577, 0.5797, 0.8787], ["O", 0.38, 0.3886, 0.5003], ["O", 0.015, 0.6209, 0.5277], ["O", 0.0284, 0.1651, 0.5868], ["Ti", 0.1576, 0.9587, 0.6534], ["Ti", 0.1138, 0.0791, 0.5495], ["O", 0.1176, 0.1566, 0.8712], ["O", 0.3405, 0.6682, 0.6643], ["Ti", 0.3257, 0.1668, 0.5941], ["O", 0.8363, 0.2978, 0.5234], ["Sc", 0.749, 0.9037, 0.7358], ["Ti", 0.6041, 0.4515, 0.9241], ["O", 0.1086, 0.4009, 0.5174], ["O", 0.0893, 0.9134, 0.8287], ["O", 0.6257, 0.8311, 0.9431], ["Sc", 0.9883, 0.692, 0.7635], ["Sc", 0.0765, 0.2461, 0.642], ["O", 0.8501, 0.3943, 0.978], ["O", 0.8207, 0.0182, 0.6985], ["Sc", 0.8391, 0.6165, 0.8676], ["O", 0.5069, 0.285, 0.7619], ["Sc", 0.2579, 0.6926, 0.6077], ["Sc", 0.6342, 0.172, 0.7696], ["O", 0.4281, 0.6964, 0.9238], ["O", 0.9692, 0.4837, 0.8772], ["O", 0.3716, 0.8814, 0.4975], ["Ti", 0.0346, 0.781, 0.5401], ["Sc", 0.4846, 0.7599, 0.6491], ["Sc", 0.3189, 0.9091, 0.5576], ["O", 0.1258, 0.5601, 0.6118], ["O", 0.3911, 0.0944, 0.7237], ["O", 0.9405, 0.3969, 0.5912], ["O", 0.2772, 0.9627, 0.8665], ["O", 0.4458, 0.2614, 0.5856], ["Sc", 0.2624, 0.4326, 0.6299], ["Sc", 0.4083, 0.2587, 0.7089], ["Sc", 0.7194, 0.1432, 0.6736], ["Sc", 0.2621, 0.6066, 0.7876], ["O", 0.5461, 0.5495, 0.5234], ["O", 0.1701, 0.8033, 0.6429], ["Sc", 0.4792, 0.4098, 0.5554], ["Ti", 0.6466, 0.6212, 0.5617], ["O", 0.9055, 0.8375, 0.764], ["Sc", 0.567, 0.1375, 0.5664], ["Sc", 0.3956, 0.3716, 0.7953], ["O", 0.7814, 0.542, 0.5615], ["Sc", 0.9331, 0.7845, 0.6567], ["O", 0.4213, 0.0456, 0.5687], ["O", 0.7419, 0.2967, 0.637], ["O", 0.9264, 0.842, 0.4987], ["O", 0.4311, 0.5288, 0.768], ["O", 0.9237, 0.965, 0.877], ["Sc", 0.1901, 0.5434, 0.5387], ["Ti", 0.155, 0.2099, 0.9229], ["Sc", 0.4051, 0.5522, 0.7058], ["O", 0.729, 0.7546, 0.8657], ["Sc", 0.5698, 0.7355, 0.889], ["O", 0.5481, 0.6557, 0.7015], ["Sc", 0.1005, 0.9726, 0.8879], ["O", 0.006, 0.9452, 0.6602], ["Ti", 0.4299, 0.2649, 0.9017], ["O", 0.3893, 0.7994, 0.5964], ["O", 0.4878, 0.6518, 0.8417], ["Sc", 0.5933, 0.3771, 0.6537], ["O", 0.1603, 0.0728, 0.9486], ["O", 0.0319, 0.1381, 0.5047], ["O", 0.701, 0.4723, 0.6883], ["O", 0.8902, 0.5989, 0.8075], ["O", 0.2932, 0.281, 0.9282], ["O", 0.403, 0.2606, 0.8457], ["O", 0.4994, 0.883, 0.8734], ["O", 0.7006, 0.0026, 0.8846], ["O", 0.7852, 0.7779, 0.6892], ["Sc", 0.5604, 0.9894, 0.9238], ["Sc", 0.7063, 0.6344, 0.6703], ["Sc", 0.7559, 0.3717, 0.5768], ["O", 0.6147, 0.5523, 0.9664], ["O", 0.0811, 0.6441, 0.9705], ["O", 0.1113, 0.9295, 0.5307], ["O", 0.6991, 0.204, 0.8281], ["O", 0.2877, 0.3375, 0.7476], ["O", 0.3943, 0.9087, 0.9607], ["Sc", 0.1059, 0.6763, 0.9085], ["O", 0.6104, 0.0876, 0.5056], ["O", 0.3549, 0.1443, 0.6485], ["O", 0.0372, 0.2941, 0.943], ["Sc", 0.0328, 0.5439, 0.6712], ["O", 0.89, 0.6081, 0.6444], ["O", 0.1379, 0.1161, 0.6807], ["Sc", 0.2361, 0.8472, 0.8126], ["O", 0.523, 0.0473, 0.8033], ["O", 0.9296, 0.137, 0.8255], ["Sc", 0.138, 0.4123, 0.7389], ["O", 0.3072, 0.4923, 0.8357], ["O", 0.6248, 0.0749, 0.6225], ["O", 0.6142, 0.0361, 0.7214], ["O", 0.3273, 0.5191, 0.5792], ["Sc", 0.3695, 0.0812, 0.8326], ["O", 0.1062, 0.5339, 0.7882], ["O", 0.4739, 0.4639, 0.8947], ["O", 0.6228, 0.6872, 0.6169], ["O", 0.6276, 0.0764, 0.9744], ["O", 0.5979, 0.834, 0.7736], ["Sc", 0.8859, 0.3736, 0.9161], ["O", 0.2426, 0.557, 0.9212]]}, "definitions": "The barrier for holes is the channel's valence edge less the insulator's, and that for electrons is the insulator's conduction edge less the channel's. By our own rule, the glass's valence edge passes over one filled level for every 20 anions, which in oxides usually puts it 0.2 to 0.7 eV under the highest, and with nitrogen can put it further. Its conduction edge passes over up to as many empty levels that are spread over fewer than ten atoms.", "run_times": ["r²SCAN and HSE06 on the channel's crystal in our DFT code (8 atoms): 28 s on 16 vCPUs (AMD EPYC).", "melt, quench and vibrations of the glass with PET-MAD, 6 runs (104 atoms): 1,713 to 5,032 s each on 4 vCPUs (AMD EPYC).", "r²SCAN relaxation of the glass in our DFT code, 6 runs (104 atoms): 136 to 363 s each on 16 vCPUs (AMD EPYC).", "levels of the glass in our DFT code, once with HSE06 and twice with dielectric-dependent PBE0, 6 runs (104 atoms): 237 to 515 s each on 16 vCPUs (AMD EPYC, Intel Xeon).", "melt and quench of the insulator on the channel with PET-MAD, 10 runs (243 atoms): 676 to 1,397 s each on 16 vCPUs (AMD EPYC, Intel Xeon).", "r²SCAN relaxation of the stack in our DFT code, 10 runs (243 atoms): 240 to 429 s each on 16 vCPUs (AMD EPYC, Intel Xeon)."]}